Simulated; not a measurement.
{"formula": "HfMnB4", "space_group": "Cmmm", "property": "altermagnetism and spin splitting", "method": {"name": "r²SCAN", "program": "dft", "known_error": "Its classing of a given order agreed with a second analysis for all 137 antiferromagnets in our tests, so it is as sure as the calculated order and structure."}, "notes": ["The values leave out spin–orbit coupling.", "The remaining notes are on the crystal's structure and ground state.", "r²SCAN can give a metal moments that are too large, or that the real one lacks, and can choose the wrong order."], "values": {"is_altermagnet": false, "largest_spin_moment_within_a_sphere_μB": 1.74}, "structure": {"cell": {"a": 7.12, "b": 9.071, "c": 3.257}, "sites": [["Hf", "4i", 0, 0.2004, 0], ["Mn", "4g", 0.3249, 0, 0], ["B", "4h", 0.1207, 0, 0.5], ["B", "4j", 0, 0.406, 0.5], ["B", "8q", 0.2244, 0.3417, 0.5]], "relaxed_in": "r²SCAN", "starting_structure": "a calculated one, made by putting other elements into a structure from the Materials Project or the Crystallography Open Database and relaxing it with the learned potential PET-OMat"}, "ground_state": {"method": "r²SCAN", "program": "dft", "energy_above_hull_meV_per_atom": 34, "magnetic_order": "antiferromagnetic"}, "notes_on_the_results": {"notes": ["In the calculated order, spins are parallel out to 2.49 Å, and opposed in all of the Mn–Mn pairs at 3.26 Å and in all at 4.10 Å. The real crystal's pattern can be another.", "It isn't an altermagnet, since a translation takes one spin's atoms to the other's, which makes the two spins' bands the same at every k-point. None of the orders that were searched is one."]}}